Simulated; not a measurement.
{"formula": "CsHg2Br4", "space_group": "P1", "property": "electric field gradients and quadrupole couplings", "method": {"name": "r²SCAN+rVV10", "program": "dft", "known_error": "These runs use's own PAW data, which differ from the ground state's."}, "notes": ["The gradients are for atoms at rest. Vzz is the tensor's principal value of largest size. A coupling is the size of eQVzz/h, for the isotope's tabulated quadrupole moment Q (Stone, IAEA, INDC(NDS)-0833, 2021). A site's number counts its element's sites in the structure's order.", "Spin–orbit coupling is left out, which can move the gradients at and beside Hg. In our tests it moved some heavy elements' by next to nothing, and Bi's in Bi₂Se₃ by over half.", "The remaining notes are on the crystal's structure and ground state.", "The gap of a halide in r²SCAN+rVV10 is typically 25 to 35% too narrow, by our tests."], "caution": "Some of these results are doubtful; see the notes after them.", "values": {"sites": {"Cs1": {"Vzz_1e21_V_per_m2": 5.85, "asymmetry": 0.56, "isotope": "133Cs", "quadrupole_coupling_size_MHz": 0.485, "highest_NQR_line_MHz": 0.101}, "Cs2": {"Vzz_1e21_V_per_m2": -3.96, "asymmetry": 0.47, "isotope": "133Cs", "quadrupole_coupling_size_MHz": 0.329, "highest_NQR_line_MHz": 0.069}, "Hg1": {"Vzz_1e21_V_per_m2": -35.3, "asymmetry": 0.12, "Vzz_axis": "towards a neighbouring Br", "isotope": "201Hg", "quadrupole_coupling_size_MHz": 330, "highest_NQR_line_MHz": 165}, "Hg2": {"Vzz_1e21_V_per_m2": -28.2, "asymmetry": 0.41, "Vzz_axis": "towards a neighbouring Hg", "isotope": "201Hg", "quadrupole_coupling_size_MHz": 264, "highest_NQR_line_MHz": 136}, "Hg3": {"Vzz_1e21_V_per_m2": -45.1, "asymmetry": 0.22, "Vzz_axis": "towards a neighbouring Br", "isotope": "201Hg", "quadrupole_coupling_size_MHz": 422, "highest_NQR_line_MHz": 213}, "Hg4": {"Vzz_1e21_V_per_m2": -49.4, "asymmetry": 0.21, "Vzz_axis": "along its bonds to Br and Hg", "isotope": "201Hg", "quadrupole_coupling_size_MHz": 462, "highest_NQR_line_MHz": 233}, "Br1": {"Vzz_1e21_V_per_m2": -16.5, "asymmetry": 0.59, "isotope": "79Br", "quadrupole_coupling_size_MHz": 123, "highest_NQR_line_MHz": 65.0}, "Br2": {"Vzz_1e21_V_per_m2": 42.6, "asymmetry": 0.24, "isotope": "79Br", "quadrupole_coupling_size_MHz": 318, "highest_NQR_line_MHz": 160}, "Br3": {"Vzz_1e21_V_per_m2": 37.6, "asymmetry": 0.14, "isotope": "79Br", "quadrupole_coupling_size_MHz": 280, "highest_NQR_line_MHz": 141}, "Br4": {"Vzz_1e21_V_per_m2": -11.3, "asymmetry": 0.73, "isotope": "79Br", "quadrupole_coupling_size_MHz": 84.5, "highest_NQR_line_MHz": 45.9}, "Br5": {"Vzz_1e21_V_per_m2": -18.8, "asymmetry": 0.99, "isotope": "79Br", "quadrupole_coupling_size_MHz": 141, "highest_NQR_line_MHz": 80.9}, "Br6": {"Vzz_1e21_V_per_m2": 41.2, "asymmetry": 0.08, "isotope": "79Br", "quadrupole_coupling_size_MHz": 307, "highest_NQR_line_MHz": 154}, "Br7": {"Vzz_1e21_V_per_m2": 44.9, "asymmetry": 0.16, "isotope": "79Br", "quadrupole_coupling_size_MHz": 335, "highest_NQR_line_MHz": 168}, "Br8": {"Vzz_1e21_V_per_m2": 25.6, "asymmetry": 0.11, "isotope": "79Br", "quadrupole_coupling_size_MHz": 191, "highest_NQR_line_MHz": 95.6}}}, "structure": {"cell": {"a": 7.955, "b": 7.756, "c": 9.705, "alpha": 80.38, "beta": 106, "gamma": 116.54}, "sites": [["Cs", "1a", 0, 0, 0], ["Cs", "1a", 0.2002, 0.7077, 0.6281], ["Hg", "1a", 0.5202, 0.4156, 0.5148], ["Hg", "1a", 0.5763, 0.2486, 0.8918], ["Hg", "1a", 0.5796, 0.8979, 0.2879], ["Hg", "1a", 0.6763, 0.4279, 0.1236], ["Br", "1a", 0.2385, 0.1935, 0.6913], ["Br", "1a", 0.2627, 0.6181, 0.2916], ["Br", "1a", 0.3786, 0.1623, 0.3282], ["Br", "1a", 0.4888, 0.8528, 0.9746], ["Br", "1a", 0.7807, 0.2559, 0.7086], ["Br", "1a", 0.6819, 0.7271, 0.6457], ["Br", "1a", 0.8907, 0.1891, 0.3211], ["Br", "1a", 0.8269, 0.6807, 0.3155]], "relaxed_in": "r²SCAN+rVV10", "starting_structure": "a calculated one from the Alexandria database"}, "ground_state": {"method": "r²SCAN+rVV10", "program": "dft", "energy_above_hull_meV_per_atom": 54, "magnetic_order": "none"}, "notes_on_the_results": {"notes": ["We haven't compared a gradient at Hg1, Hg2, Hg3 and Hg4 with measurement, so the known error doesn't cover it.", "Where the asymmetry is near 1, Vzz's sign and axis say little.", "The remaining notes are on the crystal's structure and ground state.", "The crystal's relaxation moved far from the starting structure."]}, "run_times": {"this_property": ["r²SCAN+rVV10 single point with electric field gradients (14 atoms, 80 k-points): 62 s on 4 vCPUs (Intel Xeon)."]}}